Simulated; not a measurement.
{"molecule": "Mo(CO)4(SMe2)", "what": "How tetracarbonyl(dimethyl sulfide)molybdenum ionises, takes up an electron and breaks into ions, in the gas", "formula": "C6H6MoO4S", "ligands": {"CO": "carbonyl", "SMe2": "dimethyl sulfide"}, "about": "Each species is calculated as one molecule in vacuum, in its lowest form found. Molecules are chosen to fill series, and some have never been made.", "series": ["The ions of M(CO)4(SMe2), in the gas", "The ions of Mo(CO)4L (L neutral), in the gas", "Ions by the loss of CO from M(CO)4(SMe2), in the gas", "Ions by the loss of CO from Mo(CO)4L (L neutral), in the gas", "Ions by the loss of SMe2 from M(CO)4(SMe2), in the gas", "Ions by the loss of L from Mo(CO)4L (L neutral), in the gas"], "method": {"program": "PySCF 2.15.1, with density fitting. Our own code converges most of its orbitals, by direct minimisation, moves the atoms, and does some of its sums in a faster order.", "structures": "Relaxed in ωB97X-D3(BJ) and def2-TZVP (def2-SVP on C and H past 12 atoms), with core potentials beyond Kr, and with diffuse s and p functions for an anion. Differences of its forces gave the harmonic vibrations. Hirshfeld's charges and spins rest on spherical, spin-restricted Hartree–Fock atoms in their ground configurations, with fractional fillings.", "search": "A neutral's shapes, conformers and spins were searched with the learned potential OrbMol-v2, and then with DFT. Each ion was relaxed in its likely spins, first in def2-SVP, from the neutral's structure, from forms that the potential proposed and, with up to 8 atoms, from stretched and bent ones. It's the lowest form that any start reached, even if its bonds changed. Other isomers weren't searched for, and may lie lower. DFT then also relaxed Mo(CO)4(SMe2)⁻ and Mo(CO)3(SMe2)⁻ from the potential's forms with an S–C bond of the dimethyl sulfide broken. No neutral had such a start, so an affinity to one of those forms includes the energy of its change of bonds. Whatever its spin, such a further form is given only if, with the shared terms, it's over 0.05 eV below the first in ωB97M-V, and below it in another functional too.", "energies": "Differences of single points on those structures, with all electrons and scalar relativity (X2C), in x2c-TZVPPall with diffuse s, p and d functions (on H, x2c-TZVPall with a diffuse s). Each electronic state is the lowest found in ωB97X-D3(BJ), and the other methods start from it. Open shells are unrestricted, and so is a singlet where that was found to lower it. The main method is ωB97M-V, whose VV10 term is added after convergence, and B2GP-PLYP is a double hybrid. Each species has the spin that is lowest in ωB97M-V, unless all three other functionals put another lower. PBE0, and r²SCAN more so, tend to spread a hole or an extra electron too widely, which makes such ions too stable. An anion counts only if it holds its electron, in ωB97M-V and at its own structure, since the energy of one that doesn't depends on the basis.", "shared_terms": "Every method's value includes the same spin–orbit shift, from two-component X2C with Boettger's screening, in a split-valence basis, with 30% exact and 70% non-collinear Slater exchange, whose spin part is scaled where a transition metal's spin would otherwise change. In tests that scaling itself lowered a state by up to 0.14 eV (2% of an ionisation energy), and which states had it isn't recorded. The shift can also miss much of a degenerate level's lowering, which matters most in small radicals of heavy metals. Adiabatic values and thresholds are for 0 K, with the same unscaled zero-point energies. Vertical ones have none. An affinity is positive where the anion lies below the neutral.", "neutrals_whose_search_was_refined_in_PBE0-D3(BJ)_in_dft": ["Mo(CO)4(SMe2)", "CO", "Mo(CO)4", "Me2S"]}, "checks_against_measurements": ["On 24 measured vertical ionisation energies of transition metals' compounds (d⁰ and d¹⁰ halides and oxides, metallocenes and two carbonyls), ωB97M-V is off by a mean of 0.22 eV (2.3%), which passes the limit of 5% that was set beforehand, as do its trends. It had no case like this one, so this counts as unchecked.", "On 23 measured adiabatic ionisation energies of transition metals' compounds (small oxides, carbonyls, Cp compounds and three monofluorides), ωB97M-V is off by a mean of 0.22 eV (2.9%), which passes the limit of 5% that was set beforehand, as do its trends. It had no case like this one, so this counts as unchecked.", "On 36 measured adiabatic electron affinities of transition metals' compounds (mostly oxides and carbonyls, with only two halides), ωB97M-V is off by a mean of 0.20 eV (9.8%), which passes the limit of 12% that was set beforehand, as do its trends. It had no case like this one, so this counts as unchecked.", "On 14 measured vertical detachment energies (two thirds of them of metal halides' closed-shell anions), ωB97M-V is off by a mean of 0.13 eV (2.7%), but that is too few to judge. It gave no value for 1 more. Its mean signed error is -2.0%, and its largest is 0.22 eV. Its differences between related molecules are 17% off, and 5 of the 5 that are clearly not zero have the right sign. The other methods' mean errors are PBE0-D3(BJ) 11.1% on 14, r²SCAN-D4 15.0% on 14, B2GP-PLYP-D3(BJ) 5.4% on 14, CCSD(T) 1.2% on 14.", "On 16 measured thresholds of dissociative ionisation (of halomethanes, three hydrides and three carbonyls), ωB97M-V is off by a mean of 0.25 eV (2.1%), which passes the limit of 3% that was set beforehand, as do its trends. It had no case like this one, so this counts as unchecked.", "Vertical affinities and the other thresholds have no check of their own."], "check_of_the_search": "120 of these molecules, of up to 25 atoms, were drawn at random and calculated again from other starts, with twice the search. Of 63 main-group ones, 59 kept their ionisation energies and adiabatic affinity within 0.05 eV (about 0.5% of an ionisation energy), and in 1 a value changed by over 0.2 eV or only one search found the ion. Of 57 with a transition metal, 54 kept their ionisation energies and adiabatic affinity within 0.05 eV (about 0.5% of an ionisation energy), and in none a value changed by over 0.2 eV or only one search found the ion.", "check_in_a_second_code": "Psi4 1.11 repeated ωB97M-V's single points for 56 small molecules drawn at random, from its own first guess and with no search for the electronic state. Of 99 adiabatic ionisation energies and affinities, 88 agree within 0.02 eV (about 0.2% of an ionisation energy, or 1% of an affinity), and 9 differ by over 0.1 eV. In 8 of those Psi4's total energies are the higher, as they would be if it stopped in a higher state. The median difference is 0.3 meV. ", "doubts": ["Some of these results are doubtful; see the notes after them."], "ionisation": {"vertical_ionisation_energy": {"eV": {"ωB97M-V": 7.35, "PBE0-D3(BJ)": 7.58, "r²SCAN-D4": 7.66, "B2GP-PLYP-D3(BJ)": 7.74}, "agreement": "They agree on its sign, and span 0.39 eV (5% of ωB97M-V's).", "of_which_eV": {"spin–orbit": 0.0}}, "adiabatic_ionisation_energy": {"eV": {"ωB97M-V": 7.0, "PBE0-D3(BJ)": 7.31, "r²SCAN-D4": 7.43, "B2GP-PLYP-D3(BJ)": 7.5}, "agreement": "They agree on its sign, and span 0.50 eV (7% of ωB97M-V's).", "of_which_eV": {"zero-point": -0.03, "spin–orbit": 0.0}}, "the_ion's_relaxation_from_the_neutral's_structure_in_ωB97M-V_eV": -0.33, "the_orbital_that_is_emptied_in_ωB97M-V": {"percent_on": {"Mo 4d": 66, "O 2p": 18, "C 2p": 12}, "rms_radius_Å": 1.8, "without_that_electron_it_is_a": "doublet"}}, "attachment": {"vertical_electron_affinity": {"eV": {"ωB97M-V": 0.96, "PBE0-D3(BJ)": 1.11, "r²SCAN-D4": 1.18, "B2GP-PLYP-D3(BJ)": 1.1}, "agreement": "They agree on its sign, and span 0.22 eV (23% of ωB97M-V's).", "of_which_eV": {"spin–orbit": 0.0}}, "adiabatic_electron_affinity": {"the_ion_is": "rearranged", "eV": {"ωB97M-V": 1.7, "PBE0-D3(BJ)": 1.62, "r²SCAN-D4": 1.79, "B2GP-PLYP-D3(BJ)": 1.6}, "agreement": "They agree on its sign, and span 0.19 eV (11% of ωB97M-V's).", "of_which_eV": {"zero-point": 0.14, "spin–orbit": 0.0}}, "anion's_vertical_detachment_energy": {"the_ion_is": "rearranged", "eV": {"ωB97M-V": 2.72, "PBE0-D3(BJ)": 2.81, "r²SCAN-D4": 2.8, "B2GP-PLYP-D3(BJ)": 2.73}, "agreement": "They agree on its sign, and span 0.09 eV (3% of ωB97M-V's).", "of_which_eV": {"spin–orbit": 0.0}}, "the_ion's_relaxation_from_the_neutral's_structure_in_ωB97M-V_eV": -0.6, "the_extra_electron's_orbital_in_the_relaxed_anion_in_ωB97M-V": {"percent_on": {"Mo 4d": 41, "C 2p": 20, "S 3p": 20, "O 2p": 10}, "rms_radius_Å": 2.2, "without_that_electron_it_is_a": "singlet"}, "notes": ["Mo(CO)4(SMe2)⁻ has 1 stretched or broken C–S bond (3.55 Å) and 1 new Mo–C contact at a bonding distance (2.30 Å).", "A spectrum is unlikely to show the adiabatic value, since that form is so unlike the neutral, and a barrier may lie between them.", "In ωB97M-V a doublet form of Mo(CO)4(SMe2)⁻ with its dimethyl sulfide whole lies 0.58 eV higher at 0 K, and gives an affinity of 1.12 eV."]}, "breaking": {"a_threshold_is": "The least energy that an electron has to bring, for two parts at rest in their lowest forms. An ion can appear later than that, since no barrier or rate of breaking is calculated, and attachment happens only at the molecule's resonances, which aren't calculated either. A negative threshold means that the step gives out energy. To break a bond into neutrals or an ion pair, an electron usually has to excite the molecule first, which can take several eV more than the energy given. Only the breaks that are listed were calculated, and another, such as one within a ligand or the loss of H2 or HX, may need less.", "breaks": [{"parts": [{"species": "Mo(CO)3(SMe2)", "name": "tricarbonyl(dimethyl sulfide)molybdenum", "spins": {"Mo(CO)3(SMe2)": "singlet", "Mo(CO)3(SMe2)⁺": "doublet", "Mo(CO)3(SMe2)⁻": "doublet"}, "in_ωB97M-V_eV": {"adiabatic ionisation energy": 6.87, "adiabatic electron affinity, to Mo(CO)3(SMe2)⁻ (rearranged)": 2.17}, "notes": ["Mo(CO)3(SMe2)⁻ has 1 stretched or broken C–S bond (4.00 Å) and 1 new Mo–C contact at a bonding distance (2.20 Å).", "In ωB97M-V a doublet form of Mo(CO)3(SMe2)⁻ with its dimethyl sulfide whole lies 1.32 eV higher at 0 K, and gives an affinity of 0.86 eV."]}, {"species": "CO", "name": "carbon monoxide", "spins": {"CO": "singlet", "CO⁺": "doublet"}, "in_ωB97M-V_eV": {"adiabatic ionisation energy": 14.21}, "notes": ["No form of CO⁻ was found that holds its electron and lies less than 1 eV above CO, in ωB97X-D3(BJ) and without zero-point energy."]}], "thresholds": [{"bond dissociation energy at 0 K": "Mo(CO)4(SMe2) → Mo(CO)3(SMe2) + CO", "eV": {"ωB97M-V": 1.54, "PBE0-D3(BJ)": 1.75, "r²SCAN-D4": 1.8, "B2GP-PLYP-D3(BJ)": 1.72}, "agreement": "They agree on its sign, and span 0.26 eV (17% of ωB97M-V's).", "of_which_eV": {"zero-point": -0.09, "spin–orbit": 0.0}}, {"dissociative ionisation": "e⁻ + Mo(CO)4(SMe2) → Mo(CO)3(SMe2)⁺ + CO + 2 e⁻", "eV": {"ωB97M-V": 8.41, "PBE0-D3(BJ)": 8.92, "r²SCAN-D4": 9.07, "B2GP-PLYP-D3(BJ)": 9.1}, "agreement": "They agree on its sign, and span 0.69 eV (8% of ωB97M-V's).", "of_which_eV": {"zero-point": -0.11, "spin–orbit": 0.0}, "dissociation_energy_of_Mo(CO)4(SMe2)⁺_into_these_in_ωB97M-V_eV": 1.42}, {"dissociative ionisation": "e⁻ + Mo(CO)4(SMe2) → Mo(CO)3(SMe2) + CO⁺ + 2 e⁻", "eV": {"ωB97M-V": 15.75, "PBE0-D3(BJ)": 15.73, "r²SCAN-D4": 15.63, "B2GP-PLYP-D3(BJ)": 15.75}, "agreement": "They agree on its sign, and span 0.12 eV (1% of ωB97M-V's).", "of_which_eV": {"zero-point": -0.08, "spin–orbit": 0.0}, "dissociation_energy_of_Mo(CO)4(SMe2)⁺_into_these_in_ωB97M-V_eV": 8.76}, {"dissociative attachment": "e⁻ + Mo(CO)4(SMe2) → Mo(CO)3(SMe2)⁻ (rearranged) + CO", "eV": {"ωB97M-V": -0.63, "PBE0-D3(BJ)": -0.31, "r²SCAN-D4": -0.44, "B2GP-PLYP-D3(BJ)": -0.32}, "agreement": "They agree on its sign, and span 0.32 eV (51% of ωB97M-V's).", "of_which_eV": {"zero-point": -0.24, "spin–orbit": 0.0}, "dissociation_energy_of_Mo(CO)4(SMe2)⁻_into_these_in_ωB97M-V_eV": 1.07}, {"ion pair": "e⁻ + Mo(CO)4(SMe2) → Mo(CO)3(SMe2)⁻ (rearranged) + CO⁺ + e⁻", "eV": {"ωB97M-V": 13.58, "PBE0-D3(BJ)": 13.67, "r²SCAN-D4": 13.39, "B2GP-PLYP-D3(BJ)": 13.7}, "agreement": "They agree on its sign, and span 0.31 eV (2% of ωB97M-V's).", "of_which_eV": {"zero-point": -0.23, "spin–orbit": 0.0}}]}, {"parts": [{"species": "Mo(CO)4", "name": "tetracarbonylmolybdenum", "spins": {"Mo(CO)4": "singlet"}, "notes": ["Its ions weren't calculated here."]}, {"species": "Me2S", "name": "dimethyl sulfide", "spins": {"Me2S": "singlet", "Me2S⁺": "doublet"}, "in_ωB97M-V_eV": {"adiabatic ionisation energy": 8.57}, "notes": ["No form of Me2S⁻ was found that holds its electron and lies less than 1 eV above Me2S, in ωB97X-D3(BJ) and without zero-point energy."]}], "thresholds": [{"bond dissociation energy at 0 K": "Mo(CO)4(SMe2) → Mo(CO)4 + Me2S", "eV": {"ωB97M-V": 1.36, "PBE0-D3(BJ)": 1.47, "r²SCAN-D4": 1.45, "B2GP-PLYP-D3(BJ)": 1.62}, "agreement": "They agree on its sign, and span 0.26 eV (19% of ωB97M-V's).", "of_which_eV": {"zero-point": -0.06, "spin–orbit": 0.0}}, {"dissociative ionisation": "e⁻ + Mo(CO)4(SMe2) → Mo(CO)4 + Me2S⁺ + 2 e⁻", "eV": {"ωB97M-V": 9.93, "PBE0-D3(BJ)": 9.91, "r²SCAN-D4": 9.83, "B2GP-PLYP-D3(BJ)": 10.14}, "agreement": "They agree on its sign, and span 0.31 eV (3% of ωB97M-V's).", "of_which_eV": {"zero-point": -0.1, "spin–orbit": 0.0}, "dissociation_energy_of_Mo(CO)4(SMe2)⁺_into_these_in_ωB97M-V_eV": 2.93}]}], "notes": ["Some or all of the channels that give an ion of Mo(CO)4 are missing here, and they may need much less than those given."]}, "structures": [{"species": "Mo(CO)4(SMe2)", "spin": "singlet", "in_ωB97X-D3(BJ)": {"parts": [{"part": "Mo", "count": 1, "Hirshfeld_charge_e": 0.23}, {"part": "CO", "count": 1, "distances_Å": {"Mo–C": 1.919}, "Hirshfeld_charge_e": -0.18}, {"part": "CO", "count": 1, "distances_Å": {"Mo–C": 1.987}, "Hirshfeld_charge_e": -0.13}, {"part": "CO", "count": 2, "distances_Å": {"Mo–C": 2.042}, "Hirshfeld_charge_e": -0.08}, {"part": "SMe2", "count": 1, "distances_Å": {"Mo–S": 2.494}, "Hirshfeld_charge_e": 0.23}], "angles_degrees": {"C–Mo–C": [87, 88, 90, 174], "C–Mo–S": [92, 98, 172]}, "zero_point_energy_eV": 3.049, "atoms_Å": "Mo 0.000 0.000 0.000; C -1.156 1.524 -0.158; O -1.864 2.440 -0.209; C 0.484 0.174 -1.919; O 0.749 0.297 -3.032; C -1.586 -1.152 -0.575; O -2.513 -1.717 -0.940; C 1.511 1.307 0.426; O 2.304 2.110 0.617; C -2.153 -0.680 2.699; S -0.390 -0.496 2.413; C -0.078 0.986 3.377; H -2.347 -0.810 3.773; H -2.480 -1.578 2.159; H -2.692 0.195 2.312; H -0.659 1.828 2.975; H 0.993 1.212 3.293; H -0.332 0.808 4.431"}}, {"species": "Mo(CO)4(SMe2)⁺", "spin": "doublet", "⟨S²⟩_in_ωB97M-V": 0.75, "spins_relaxed": ["doublet", "quartet"], "starts_relaxed": {"by the learned potential": 48, "by DFT": 6}, "in_ωB97X-D3(BJ)": {"parts": [{"part": "Mo", "count": 1, "Hirshfeld_charge_e": 0.39, "Hirshfeld_spin": 0.7}, {"part": "CO", "count": 1, "distances_Å": {"Mo–C": 2.103}, "Hirshfeld_charge_e": 0.1, "Hirshfeld_spin": 0.11}, {"part": "CO", "count": 2, "distances_Å": {"Mo–C": 2.069}, "Hirshfeld_charge_e": 0.03, "Hirshfeld_spin": 0.0}, {"part": "CO", "count": 1, "distances_Å": {"Mo–C": 2.0}, "Hirshfeld_charge_e": 0.05, "Hirshfeld_spin": 0.13}, {"part": "SMe2", "count": 1, "distances_Å": {"Mo–S": 2.418}, "Hirshfeld_charge_e": 0.39, "Hirshfeld_spin": 0.07}], "angles_degrees": {"C–Mo–C": [90, 91, 180], "C–Mo–S": [90, 96, 173]}, "zero_point_energy_eV": 3.024, "atoms_Å": "Mo 0.000 0.000 0.000; C 0.857 1.919 -0.045; O 1.310 2.955 -0.033; C 1.849 -0.816 0.443; O 2.855 -1.257 0.724; C -1.847 0.816 -0.452; O -2.865 1.269 -0.661; C -0.389 0.187 1.953; O -0.627 0.253 3.061; C -2.667 -2.417 0.142; S -0.923 -2.223 -0.232; C -0.175 -3.515 0.764; H -2.858 -2.225 1.206; H -3.223 -1.703 -0.478; H -2.972 -3.438 -0.125; H -0.604 -4.481 0.465; H -0.352 -3.330 1.832; H 0.902 -3.518 0.552"}}, {"species": "Mo(CO)4(SMe2)⁻", "spin": "doublet", "⟨S²⟩_in_ωB97M-V": 0.76, "spins_relaxed": ["doublet", "quartet"], "starts_relaxed": {"by the learned potential": 24, "by DFT": 6}, "in_ωB97X-D3(BJ)": {"parts": [{"part": "Mo", "count": 1, "Hirshfeld_charge_e": 0.24, "Hirshfeld_spin": 0.45}, {"part": "CO", "count": 1, "distances_Å": {"Mo–C": 2.014}, "Hirshfeld_charge_e": -0.14, "Hirshfeld_spin": 0.08}, {"part": "CO", "count": 1, "distances_Å": {"Mo–C": 2.035}, "Hirshfeld_charge_e": -0.12, "Hirshfeld_spin": 0.01}, {"part": "CO", "count": 1, "distances_Å": {"Mo–C": 2.015}, "Hirshfeld_charge_e": -0.2, "Hirshfeld_spin": 0.21}, {"part": "CO", "count": 1, "distances_Å": {"Mo–C": 2.024}, "Hirshfeld_charge_e": -0.13, "Hirshfeld_spin": 0.0}, {"part": "SMe2", "count": 1, "distances_Å": {"Mo–S": 2.446}, "Hirshfeld_charge_e": -0.64, "Hirshfeld_spin": 0.26}], "angles_degrees": {"C–Mo–C": [87, 91, 93, 94, 172], "C–Mo–S": [85, 92, 100, 173]}, "zero_point_energy_eV": 2.912, "atoms_Å": "Mo 0.000 0.000 0.000; C 1.748 -0.492 -0.871; O 2.768 -0.732 -1.354; C 0.616 -0.807 1.764; O 0.992 -1.236 2.761; C -0.725 -1.741 -0.711; O -1.032 -2.756 -1.178; C -0.565 1.039 -1.642; O -0.848 1.654 -2.574; C 1.352 1.799 0.462; S -1.952 0.768 1.258; C -2.938 1.874 0.215; H 0.687 2.470 1.034; H 1.716 2.349 -0.423; H 2.224 1.565 1.097; H -3.285 1.361 -0.695; H -2.356 2.758 -0.087; H -3.822 2.218 0.776"}}], "notes_on_the_results": {"doubts": ["ωB97M-V lies 0.51 eV outside the other functionals' range for e⁻ + Mo(CO)4(SMe2) → Mo(CO)3(SMe2)⁺ + CO + 2 e⁻ (and over 0.3 eV for the adiabatic ionisation energy), so the main value is unsure. In smaller compounds of transition metals where it did so, CCSD(T) usually lay towards the others."]}, "run_times": ["ωB97X-D3(BJ) relaxations of a neutral species, with its vibrations, and its single points in four functionals and with spin–orbit coupling, and its ions at that structure, its Hartree–Fock orbitals and its dipole in small fields, in PySCF (18 atoms): 1,721 s on 16 vCPUs (AMD EPYC).", "search over the ions' shapes, conformers and spins, with the learned potential OrbMol-v2, 3 runs (9 to 18 atoms): 38 to 149 s each on 4 vCPUs (AMD EPYC).", "ωB97X-D3(BJ) relaxations of a cation, with its vibrations, and its single points in four functionals and with spin–orbit coupling, in PySCF (18 atoms): 2,589 s on 16 vCPUs (AMD EPYC).", "ωB97X-D3(BJ) relaxations of an anion, with its vibrations, and its single points in four functionals and with spin–orbit coupling, in PySCF (18 atoms): 2,272 s on 16 vCPUs (AMD EPYC).", "ωB97X-D3(BJ) relaxations of an anion, with its vibrations, and its single points in four functionals and with spin–orbit coupling, in PySCF, 4 runs (16 to 18 atoms): 3,118 to 3,925 s each on 8 vCPUs (AMD EPYC, Intel Xeon).", "search over shapes, conformers and spins, with the learned potential OrbMol-v2 (16 atoms): 38 s on 4 vCPUs (Intel Xeon).", "ωB97X-D3(BJ) relaxations of a neutral species, with its vibrations, and its single points in four functionals and with spin–orbit coupling, and its ions at that structure, its Hartree–Fock orbitals and its dipole in small fields, in PySCF (16 atoms): 2,641 s on 8 vCPUs (AMD EPYC).", "ωB97X-D3(BJ) relaxations of a cation, with its vibrations, and its single points in four functionals and with spin–orbit coupling, in PySCF (16 atoms): 2,470 s on 8 vCPUs (AMD EPYC).", "ωB97X-D3(BJ) relaxations of a neutral species, with its vibrations, and its single points in four functionals and with spin–orbit coupling, and its ions at that structure, its Hartree–Fock orbitals and its dipole in small fields, in PySCF, 2 runs (2 to 9 atoms): 21 to 157 s each on 4 vCPUs (AMD EPYC).", "ωB97X-D3(BJ) relaxations of a cation, with its vibrations, and its single points in four functionals and with spin–orbit coupling, in PySCF, 2 runs (2 to 9 atoms): 26 to 149 s each on 4 vCPUs (AMD EPYC).", "ωB97X-D3(BJ) relaxations of an anion, in PySCF, 2 runs (2 to 9 atoms): 14 to 109 s each on 4 vCPUs (AMD EPYC).", "ωB97X-D3(BJ) relaxations of a neutral species, with its vibrations, and its single points in four functionals and with spin–orbit coupling, in PySCF (9 atoms): 640 s on 8 vCPUs (AMD EPYC)."]}